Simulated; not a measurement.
{"formula": "Cs3AgHg2Cl8", "space_group": "P-3m1", "property": "band gap", "method": {"name": "HSE06, without phonons or spin–orbit coupling, but for the values that name the coupling", "program": "dft", "known_error": "In our tests on 80 compounds of Cu or Ag, HSE06 missed the measured gap by 0.35 eV on average, and was usually too narrow."}, "notes": ["The change that spin–orbit coupling makes to the gap is from HSE06 made self-consistent with it."], "values": {"band_gap_eV": 2.74, "gap_type": "direct", "valence_top_at": "Γ", "conduction_bottom_at": "Γ", "least_direct_gap_eV": 2.74, "band_gap_with_spin_orbit_eV": 2.68, "least_direct_gap_with_spin_orbit_eV": 2.68}, "structure": {"cell": {"a": 7.286, "c": 9.787}, "sites": [["Cs", "1a", 0, 0, 0], ["Cs", "2d", "1/3", "2/3", 0.3936], ["Ag", "1b", 0, 0, 0.5], ["Hg", "2d", "1/3", "2/3", 0.8128], ["Cl", "2d", "1/3", "2/3", 0.0575], ["Cl", "6i", 0.1602, 0.8398, 0.6798]], "relaxed_in": "r²SCAN+rVV10", "starting_structure": "a calculated one from the Alexandria database"}, "ground_state": {"method": "r²SCAN+rVV10", "program": "dft", "energy_above_hull_meV_per_atom": 32, "band_gap_eV": 1.84, "band_gap_with_spin_orbit_eV": 1.78, "magnetic_order": "none"}, "run_times": {"this_property": ["HSE06 single point with band energies (14 atoms, 36 k-points, bands at 3 k-points): 50 s on 16 vCPUs (Intel Xeon).", "HSE06 single point (14 atoms, 18 k-points): 22 s on 16 vCPUs (Intel Xeon).", "HSE06+SOC single point (14 atoms, 18 k-points): 2.5 min on 16 vCPUs (Intel Xeon).", "Together these used 59 vCPU-minutes."]}}